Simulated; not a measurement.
{"formula": "Sr4PdO6", "space_group": "R-3c", "property": "core-level binding energy in X-ray photoemission", "of": {"line": "Pd 3d5/2"}, "method": {"name": "HSE06 without the valence electrons' spin–orbit coupling, with a core electron taken out of one atom in a supercell of 44 atoms, and the valence electrons relaxed (ΔSCF)", "program": "dft", "known_error": "In our tests without moments, this calculation in HSE06 put 15 measured lines of elements past Ti too low by 0.4 to 2.8 eV, so only differences between one element's crystals should be set against measurements."}, "notes": ["The hole leaves the supercell charged. The DFT code adds 0.53 eV for its periodic images, with the electrons' permittivity of 4.5 to 4.7 that it gives in r²SCAN.", "Counted from the valence band's top, an energy tells as much of that top as of the atom's charge, and a spectrum that is counted from the Fermi level would lie higher.", "The energies are the calculation's own, with no measured line to set their scale. In the supercell, the DFT code's search for a lower state of the electrons was off. Satellites, vibrations and surfaces are left out.", "The remaining notes are on the crystal's structure and ground state.", "In our tests on compounds of Rh, Ir, Pd, Pt or Au with oxygen or a halogen, the gap in r²SCAN was typically 30 to 50% narrower than HSE06's, which may itself be too wide."], "values": {"binding_energy_from_the_valence_band_top_eV": 335.68, "counted_from": "the valence band's top"}, "structure": {"cell": {"a": 9.725, "c": 11.901}, "sites": [["Sr", "6a", 0, 0, 0.25], ["Sr", "18e", 0.3696, 0, 0.25], ["Pd", "6b", 0, 0, 0], ["O", "36f", 0.0271, 0.1848, 0.4004]], "relaxed_in": "r²SCAN", "starting_structure": "a calculated one from the Materials Project"}, "ground_state": {"method": "r²SCAN", "program": "dft", "energy_above_hull_meV_per_atom": 0, "magnetic_order": "none"}, "notes_on_the_results": {"notes": ["The same calculation in plain r²SCAN gives 338.23 eV. Part of that difference is the core's own, and alike in all of the element's crystals."]}, "run_times": {"this_property": ["HSE06 single point (22 atoms, 18 k-points): 30 s on 16 vCPUs (AMD EPYC).", "r²SCAN DFPT permittivity and Born charges with their ground state (22 atoms, 54 k-points, 96-point k-mesh for the field's response in a reduced basis): 74 s on one H100 GPU.", "pydefect, image-charge correction: 2 s on 4 vCPUs (AMD EPYC).", "HSE06 ΔSCF core-level binding energy from a ground state and a spin-polarised core-hole run (44 atoms, 9 k-points): 4.9 min on 16 vCPUs (AMD EPYC).", "r²SCAN single point (22 atoms, 18 k-points): 7 s on 4 vCPUs (Intel Xeon).", "r²SCAN ΔSCF core-level binding energy from a ground state and a spin-polarised core-hole run (44 atoms, 9 k-points): 23 s on 16 vCPUs (Intel Xeon).", "Together these used 93 vCPU-minutes and 74 s of an H100."]}}